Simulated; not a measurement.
{"material": "amorphous Al₀.₇Sc₀.₃O₁.₂₉N₀.₁₄ on Ga₂AsP", "family": "amorphous insulators on silicon, germanium and other cubic channels", "design": {"channel": "Ga2AsP", "host": "Al", "guest": "Sc", "share": 0.3, "nitrogen": 0.1}, "what": "one periodic stack of amorphous Al₀.₇Sc₀.₃O₁.₂₉N₀.₁₄ and Ga₂AsP(001), with two interfaces", "formula": "Al42Ga48Sc18As20N10O87P20", "method": "A stack is periodic, with two abrupt interfaces on Ga₂AsP(001), and has no native oxide, interlayer, hydrogen or fixed charge. Both of the channel's faces end in Ga. The insulator has just enough extra anions to take the electrons of the faces' cut bonds. The channel is an unstrained, ordered cell of eight atoms, and not a random alloy. The insulator was melted and quenched between the faces by the learned potential PET-MAD, with every mass set to 25 u, under restraints that keep the channel whole, its back bonds free of anions, the anions apart and the film unpolarised. Then r²SCAN relaxed it for up to about eight steps at one k-point, with the channel's inner planes held, and lined up the two sides by the potentials at their atoms. The insulator's edges are medians over 6 cells of the glass alone, which PET-MAD quenched and r²SCAN relaxed. They are from PBE0 with 1/ε∞ of exact exchange, in one snapshot of PET-MAD's zero-point and 300 K vibrations. The channel's edges are HSE06's at r²SCAN's lattice, with the valence edge raised as spin–orbit coupling raises r²SCAN's. The code is our DFT code, but for the channel's lattice and spin–orbit shift and the glass's ε∞, which are VASP's.", "check_against_measurements": {"summary": "This method failed its check, against internal photoemission from one group on 12 channels and photoemission from seven groups on silicon. Between channels, a change in the insulator's conduction edge over the channel's valence edge was 0.68 eV off (root mean square), where 0.5 was allowed and predicting no change gives 0.70. A change of insulator was 0.69 eV off for electrons, against 0.64, and 0.87 for holes, against 0.92. Without silica, both were about twice as far off as predicting no change. Against internal photoemission, the conduction edges of insulators other than silica lay 0.5 eV too low on silicon, on average, and 0.5 eV too high on germanium. Barriers for holes were 0.7 eV too high on average, and Al₂O₃'s and HfO₂'s on silicon 0.9 to 2.3 eV too high. Nine of the alloy channels weren't compared, SiGe among them. The channel's gap, which the barrier for electrons subtracts, is unchecked, as are the density, the permittivity and the bonds.", "properties": {}}, "caveats": ["The potential feels no long-range field, and it sets where the ions near the interface end up, and so the interface's dipole. Melting eight pairs again in r²SCAN moved their mean barriers by up to 0.7 eV, and the standard errors leave that out.", "A stack has a gap if r²SCAN gives it over 0.3 eV at its one k-point. The others are averaged in, and the mean is unsound if they are the majority.", "By our own rule, a cell is partly crystallised if its cations' strongest Bragg peak is over half a perfect crystal's. Glassy ones have 0.15 to 0.4 of it, and some lie between.", "The hybrid's gaps of these glasses can miss those of real films by about 2 eV either way. Silica's is 9.9 eV against a measured 8.9 (Afanas'ev and Stesmans, 2000)."], "this_stack": {"electron_barrier_ev": 1.8, "hole_barrier_ev": 2.355, "r2scan_gap_at_one_k_point_ev": 1.98}, "mean_of_all_stacks": {"electron_barrier_ev": 1.739, "hole_barrier_ev": 2.416, "percent_with_a_gap": 100.0}, "partly_crystallised": false, "strongest_bragg_peak_of_the_cations": 0.136, "mean_atom_of_the_channel_faces": {"bonds_to_insulator_anions": 1.938, "bonds_to_insulator_cations": 0.312, "bonds_along_the_face": 0.0, "share_with_under_four_bonds": 0.062}, "largest_force_left_ev_angstrom": 0.127, "quench_ps": 13.8, "structure_from_learned_potential": {"lattice_angstrom": [[11.115, 0.0, 0.0], [0.0, 11.115, 0.0], [0.0, 0.0, 31.616]], "sites_fractional": [["Ga", 0.0076, 0.005, 0.4395], ["Ga", 0.2904, 0.3033, 0.4482], ["Ga", 0.9945, 0.4812, 0.4294], ["Ga", 0.2601, 0.7751, 0.4402], ["Ga", 0.4846, 0.9781, 0.4489], ["Ga", 0.7505, 0.2964, 0.4448], ["Ga", 0.5137, 0.5004, 0.439], ["Ga", 0.7086, 0.7082, 0.434], ["P", 0.1376, 0.3686, 0.3939], ["As", 0.3763, 0.13, 0.4046], ["P", 0.1276, 0.8831, 0.3955], ["As", 0.3704, 0.6255, 0.3984], ["P", 0.6258, 0.379, 0.392], ["As", 0.8654, 0.1336, 0.4033], ["P", 0.6176, 0.8722, 0.399], ["As", 0.8785, 0.633, 0.3937], ["Ga", 0.0048, 0.2458, 0.3531], ["Ga", 0.2519, 0.0117, 0.3534], ["Ga", 0.0086, 0.7562, 0.3506], ["Ga", 0.2464, 0.5028, 0.3513], ["Ga", 0.5022, 0.2455, 0.3534], ["Ga", 0.7442, 0.0002, 0.3549], ["Ga", 0.5008, 0.7474, 0.3526], ["Ga", 0.7489, 0.5032, 0.35], ["P", 0.125, 0.125, 0.3076], ["As", 0.375, 0.375, 0.3076], ["P", 0.125, 0.625, 0.3076], ["As", 0.375, 0.875, 0.3076], ["P", 0.625, 0.125, 0.3076], ["As", 0.875, 0.375, 0.3076], ["P", 0.625, 0.625, 0.3076], ["As", 0.875, 0.875, 0.3076], ["Ga", 0.0044, 0.0, 0.2637], ["Ga", 0.2456, 0.25, 0.2637], ["Ga", 0.0044, 0.5, 0.2637], ["Ga", 0.2456, 0.75, 0.2637], ["Ga", 0.5044, 0.0, 0.2637], ["Ga", 0.7456, 0.25, 0.2637], ["Ga", 0.5044, 0.5, 0.2637], ["Ga", 0.7456, 0.75, 0.2637], ["P", 0.125, 0.375, 0.2197], ["As", 0.375, 0.125, 0.2197], ["P", 0.125, 0.875, 0.2197], ["As", 0.375, 0.625, 0.2197], ["P", 0.625, 0.375, 0.2197], ["As", 0.875, 0.125, 0.2197], ["P", 0.625, 0.875, 0.2197], ["As", 0.875, 0.625, 0.2197], ["Ga", 0.0044, 0.25, 0.1758], ["Ga", 0.2456, 0.0, 0.1758], ["Ga", 0.0044, 0.75, 0.1758], ["Ga", 0.2456, 0.5, 0.1758], ["Ga", 0.5044, 0.25, 0.1758], ["Ga", 0.7456, 0.0, 0.1758], ["Ga", 0.5044, 0.75, 0.1758], ["Ga", 0.7456, 0.5, 0.1758], ["P", 0.125, 0.125, 0.1318], ["As", 0.375, 0.375, 0.1318], ["P", 0.125, 0.625, 0.1318], ["As", 0.375, 0.875, 0.1318], ["P", 0.625, 0.125, 0.1318], ["As", 0.875, 0.375, 0.1318], ["P", 0.625, 0.625, 0.1318], ["As", 0.875, 0.875, 0.1318], ["Ga", 0.0124, 0.9968, 0.0882], ["Ga", 0.2458, 0.2483, 0.084], ["Ga", 0.0053, 0.4985, 0.0857], ["Ga", 0.2502, 0.7433, 0.0891], ["Ga", 0.5055, 0.0038, 0.0857], ["Ga", 0.7489, 0.2513, 0.0867], ["Ga", 0.5075, 0.4994, 0.0883], ["Ga", 0.7462, 0.7513, 0.0876], ["P", 0.1257, 0.3796, 0.0356], ["As", 0.3785, 0.1253, 0.0376], ["P", 0.1317, 0.8653, 0.0448], ["As", 0.3916, 0.6356, 0.0459], ["P", 0.632, 0.3821, 0.0419], ["As", 0.8928, 0.1318, 0.0442], ["P", 0.6328, 0.8809, 0.0423], ["As", 0.8733, 0.6254, 0.0431], ["Ga", 0.9966, 0.2538, 0.9897], ["Ga", 0.2793, 0.9531, 0.0009], ["Ga", 0.0006, 0.7528, 0.9999], ["Ga", 0.2879, 0.4911, 0.0027], ["Ga", 0.5047, 0.271, 0.9968], ["Ga", 0.7881, 0.9805, 0.0049], ["Ga", 0.5105, 0.7707, 0.9932], ["Ga", 0.7109, 0.5461, 0.998], ["Sc", 0.6105, 0.2112, 0.6347], ["O", 0.7982, 0.0481, 0.9512], ["Sc", 0.4579, 0.534, 0.9326], ["Al", 0.6715, 0.5064, 0.7755], ["O", 0.3776, 0.7645, 0.8092], ["O", 0.2214, 0.7559, 0.7263], ["O", 0.8782, 0.9326, 0.8063], ["O", 0.459, 0.9642, 0.5813], ["Al", 0.3273, 0.5872, 0.567], ["O", 0.7493, 0.4338, 0.8205], ["O", 0.8654, 0.6802, 0.5096], ["O", 0.7238, 0.3435, 0.8933], ["O", 0.9427, 0.4699, 0.5391], ["O", 0.8066, 0.2224, 0.7701], ["Sc", 0.2671, 0.3069, 0.5586], ["O", 0.4341, 0.615, 0.6114], ["Al", 0.5689, 0.6679, 0.5205], ["Al", 0.8733, 0.2991, 0.6624], ["O", 0.6768, 0.5942, 0.8766], ["Al", 0.7267, 0.6816, 0.9224], ["O", 0.6995, 0.8526, 0.916], ["O", 0.7529, 0.8337, 0.7426], ["Al", 0.2986, 0.8048, 0.5246], ["Al", 0.1056, 0.7499, 0.6019], ["Al", 0.878, 0.6181, 0.6323], ["O", 0.0661, 0.3831, 0.7879], ["Sc", 0.0148, 0.4363, 0.5982], ["O", 0.0218, 0.8098, 0.5578], ["Al", 0.816, 0.7923, 0.5464], ["O", 0.1987, 0.3019, 0.496], ["N", 0.715, 0.2934, 0.6814], ["Sc", 0.6297, 0.9801, 0.5426], ["N", 0.0233, 0.1134, 0.7727], ["O", 0.9828, 0.6897, 0.7361], ["Al", 0.0144, 0.6588, 0.8989], ["Al", 0.2878, 0.609, 0.7288], ["O", 0.4115, 0.632, 0.8796], ["Al", 0.6439, 0.9582, 0.8788], ["O", 0.2378, 0.7231, 0.5741], ["O", 0.4902, 0.0832, 0.6644], ["Al", 0.366, 0.9811, 0.9185], ["N", 0.7713, 0.6584, 0.7958], ["Al", 0.5482, 0.9715, 0.6282], ["O", 0.4962, 0.9212, 0.737], ["O", 0.887, 0.8597, 0.979], ["O", 0.1809, 0.7446, 0.4907], ["O", 0.9052, 0.1971, 0.6208], ["N", 0.6258, 0.6032, 0.4689], ["O", 0.0277, 0.0087, 0.4938], ["Sc", 0.2498, 0.7486, 0.9301], ["O", 0.6005, 0.2145, 0.9514], ["Al", 0.8138, 0.5719, 0.8423], ["O", 0.9741, 0.9675, 0.8959], ["O", 0.4049, 0.3916, 0.9753], ["O", 0.8678, 0.4091, 0.4581], ["Sc", 0.3258, 0.8676, 0.7596], ["O", 0.8757, 0.7383, 0.9008], ["O", 0.9748, 0.3071, 0.7083], ["O", 0.8718, 0.2967, 0.9507], ["O", 0.179, 0.4973, 0.5541], ["Sc", 0.0466, 0.0116, 0.8266], ["Sc", 0.7733, 0.2434, 0.8352], ["O", 0.2991, 0.03, 0.732], ["O", 0.3483, 0.3361, 0.7965], ["Sc", 0.0461, 0.6449, 0.5208], ["Al", 0.4465, 0.0648, 0.7179], ["Sc", 0.8769, 0.012, 0.749], ["N", 0.6718, 0.0649, 0.6035], ["N", 0.9465, 0.5135, 0.8751], ["Al", 0.2464, 0.7986, 0.8413], ["Al", 0.8423, 0.0509, 0.5984], ["N", 0.6005, 0.6457, 0.9645], ["O", 0.3718, 0.8688, 0.4724], ["O", 0.1475, 0.1095, 0.871], ["Al", 0.5084, 0.6672, 0.6593], ["O", 0.0255, 0.6176, 0.6105], ["Al", 0.8282, 0.6789, 0.7337], ["Al", 0.0854, 0.181, 0.6101], ["O", 0.295, 0.585, 0.9531], ["O", 0.863, 0.944, 0.642], ["O", 0.8174, 0.9533, 0.5512], ["Sc", 0.5234, 0.3219, 0.5283], ["Al", 0.0818, 0.3985, 0.5166], ["Al", 0.3395, 0.0605, 0.565], ["O", 0.6056, 0.3713, 0.7551], ["Sc", 0.5185, 0.1995, 0.8932], ["O", 0.5039, 0.013, 0.891], ["O", 0.7128, 0.1104, 0.879], ["O", 0.1902, 0.3993, 0.8654], ["O", 0.6522, 0.7987, 0.5325], ["Al", 0.6381, 0.9095, 0.714], ["Al", 0.073, 0.9574, 0.5425], ["Sc", 0.1418, 0.1018, 0.7231], ["O", 0.5195, 0.1735, 0.7482], ["Al", 0.0887, 0.0491, 0.9194], ["O", 0.4043, 0.4407, 0.5621], ["O", 0.3071, 0.8704, 0.8848], ["Al", 0.8576, 0.8963, 0.9244], ["Sc", 0.7791, 0.4974, 0.5104], ["Al", 0.1235, 0.3609, 0.6911], ["Al", 0.5435, 0.4943, 0.5967], ["Al", 0.7205, 0.4623, 0.6769], ["Sc", 0.3464, 0.4887, 0.8378], ["Al", 0.4947, 0.2934, 0.784], ["O", 0.1787, 0.8993, 0.8056], ["O", 0.8027, 0.726, 0.5979], ["O", 0.6286, 0.5444, 0.5509], ["O", 0.206, 0.2717, 0.7273], ["O", 0.4751, 0.4025, 0.8873], ["Al", 0.6127, 0.4302, 0.857], ["Sc", 0.214, 0.2484, 0.9007], ["Al", 0.7642, 0.8176, 0.6423], ["O", 0.0234, 0.032, 0.5897], ["Al", 0.0391, 0.3981, 0.8441], ["O", 0.1936, 0.4893, 0.7117], ["Al", 0.0194, 0.9658, 0.6528], ["O", 0.8046, 0.5439, 0.9479], ["Sc", 0.5287, 0.7018, 0.8376], ["O", 0.244, 0.1556, 0.5943], ["O", 0.4253, 0.6428, 0.7049], ["O", 0.0821, 0.5173, 0.4766], ["Al", 0.7643, 0.8219, 0.8007], ["O", 0.6121, 0.5433, 0.6479], ["O", 0.8297, 0.7076, 0.6753], ["O", 0.411, 0.6819, 0.5276], ["O", 0.1482, 0.7034, 0.8715], ["O", 0.5745, 0.2707, 0.8327], ["N", 0.8631, 0.4585, 0.6421], ["O", 0.5822, 0.3373, 0.5931], ["O", 0.5367, 0.5276, 0.8139], ["O", 0.5787, 0.0433, 0.4889], ["O", 0.0148, 0.9381, 0.7118], ["O", 0.0967, 0.1014, 0.6614], ["N", 0.6037, 0.8345, 0.6592], ["Al", 0.7512, 0.1903, 0.9313], ["O", 0.0749, 0.7001, 0.9505], ["O", 0.4044, 0.19, 0.5384], ["O", 0.9414, 0.2723, 0.8482], ["Al", 0.2207, 0.3959, 0.7648], ["O", 0.0735, 0.2881, 0.5616], ["O", 0.1184, 0.3352, 0.6374], ["Al", 0.85, 0.4236, 0.9157], ["O", 0.2767, 0.5451, 0.782], ["O", 0.0923, 0.1918, 0.9467], ["Al", 0.0731, 0.7867, 0.7095], ["O", 0.74, 0.5423, 0.7254], ["O", 0.1998, 0.9705, 0.9473], ["O", 0.3557, 0.1539, 0.9172], ["O", 0.7117, 0.0547, 0.72], ["Al", 0.6777, 0.222, 0.7327], ["O", 0.2384, 0.9509, 0.5427], ["O", 0.429, 0.3834, 0.4699], ["O", 0.6837, 0.3299, 0.4979], ["N", 0.3901, 0.8641, 0.9663], ["O", 0.6407, 0.8623, 0.8333], ["Al", 0.9673, 0.2667, 0.7654], ["O", 0.0948, 0.8226, 0.6507]]}, "structure_after_r2scan": {"lattice_angstrom": [[11.115, 0.0, 0.0], [0.0, 11.115, 0.0], [0.0, 0.0, 31.616]], "sites_fractional": [["Ga", 0.0019, 1.0, 0.4379], ["Ga", 0.2808, 0.303, 0.448], ["Ga", 0.9863, 0.4731, 0.4282], ["Ga", 0.2569, 0.7761, 0.4396], ["Ga", 0.4801, 0.975, 0.4489], ["Ga", 0.7454, 0.2882, 0.4442], ["Ga", 0.5108, 0.4966, 0.4387], ["Ga", 0.7286, 0.7058, 0.4458], ["P", 0.1345, 0.3668, 0.3931], ["As", 0.3722, 0.1282, 0.4047], ["P", 0.1255, 0.882, 0.3942], ["As", 0.3687, 0.6247, 0.3992], ["P", 0.6228, 0.3757, 0.3918], ["As", 0.8629, 0.131, 0.4024], ["P", 0.622, 0.865, 0.4033], ["As", 0.8743, 0.629, 0.3941], ["Ga", 0.003, 0.2437, 0.3526], ["Ga", 0.2511, 0.0108, 0.3531], ["Ga", 0.0057, 0.7525, 0.3508], ["Ga", 0.2456, 0.5027, 0.3514], ["Ga", 0.4994, 0.2426, 0.3534], ["Ga", 0.7398, 0.995, 0.3558], ["Ga", 0.5035, 0.7471, 0.3544], ["Ga", 0.7454, 0.5013, 0.3503], ["P", 0.125, 0.125, 0.3076], ["As", 0.375, 0.375, 0.3076], ["P", 0.125, 0.625, 0.3076], ["As", 0.375, 0.875, 0.3076], ["P", 0.625, 0.125, 0.3076], ["As", 0.875, 0.375, 0.3076], ["P", 0.625, 0.625, 0.3076], ["As", 0.875, 0.875, 0.3076], ["Ga", 0.0044, 0.0, 0.2637], ["Ga", 0.2456, 0.25, 0.2637], ["Ga", 0.0044, 0.5, 0.2637], ["Ga", 0.2456, 0.75, 0.2637], ["Ga", 0.5044, 0.0, 0.2637], ["Ga", 0.7456, 0.25, 0.2637], ["Ga", 0.5044, 0.5, 0.2637], ["Ga", 0.7456, 0.75, 0.2637], ["P", 0.125, 0.375, 0.2197], ["As", 0.375, 0.125, 0.2197], ["P", 0.125, 0.875, 0.2197], ["As", 0.375, 0.625, 0.2197], ["P", 0.625, 0.375, 0.2197], ["As", 0.875, 0.125, 0.2197], ["P", 0.625, 0.875, 0.2197], ["As", 0.875, 0.625, 0.2197], ["Ga", 0.0044, 0.25, 0.1758], ["Ga", 0.2456, 0.0, 0.1758], ["Ga", 0.0044, 0.75, 0.1758], ["Ga", 0.2456, 0.5, 0.1758], ["Ga", 0.5044, 0.25, 0.1758], ["Ga", 0.7456, 0.0, 0.1758], ["Ga", 0.5044, 0.75, 0.1758], ["Ga", 0.7456, 0.5, 0.1758], ["P", 0.125, 0.125, 0.1318], ["As", 0.375, 0.375, 0.1318], ["P", 0.125, 0.625, 0.1318], ["As", 0.375, 0.875, 0.1318], ["P", 0.625, 0.125, 0.1318], ["As", 0.875, 0.375, 0.1318], ["P", 0.625, 0.625, 0.1318], ["As", 0.875, 0.875, 0.1318], ["Ga", 0.0109, 0.9974, 0.088], ["Ga", 0.2438, 0.2476, 0.0836], ["Ga", 0.0043, 0.4978, 0.0854], ["Ga", 0.2484, 0.7436, 0.0891], ["Ga", 0.5039, 0.0037, 0.0856], ["Ga", 0.7478, 0.2511, 0.0866], ["Ga", 0.5066, 0.4998, 0.0883], ["Ga", 0.7447, 0.7511, 0.0876], ["P", 0.1209, 0.376, 0.0351], ["As", 0.3729, 0.1208, 0.0371], ["P", 0.1256, 0.8618, 0.0445], ["As", 0.387, 0.633, 0.0457], ["P", 0.627, 0.3783, 0.0417], ["As", 0.8871, 0.1277, 0.0435], ["P", 0.6264, 0.8766, 0.042], ["As", 0.8662, 0.6204, 0.0431], ["Ga", 0.9889, 0.2474, 0.9889], ["Ga", 0.2707, 0.9492, 1.0], ["Ga", 0.9924, 0.7473, 0.9998], ["Ga", 0.283, 0.4869, 0.0026], ["Ga", 0.4981, 0.2661, 0.9967], ["Ga", 0.7808, 0.9759, 0.0045], ["Ga", 0.5016, 0.765, 0.9928], ["Ga", 0.7014, 0.5409, 0.998], ["Sc", 0.5942, 0.202, 0.6342], ["O", 0.788, 0.0408, 0.9504], ["Sc", 0.4494, 0.5271, 0.9316], ["Al", 0.6569, 0.4949, 0.7745], ["O", 0.3642, 0.7551, 0.8085], ["O", 0.2034, 0.7456, 0.7249], ["O", 0.8633, 0.921, 0.8053], ["O", 0.4379, 0.9577, 0.5804], ["Al", 0.3115, 0.5785, 0.5656], ["O", 0.734, 0.4228, 0.8195], ["O", 0.8415, 0.7048, 0.498], ["O", 0.715, 0.3317, 0.892], ["O", 0.9295, 0.4899, 0.5375], ["O", 0.788, 0.2014, 0.7692], ["Sc", 0.2479, 0.3023, 0.5577], ["O", 0.4166, 0.6034, 0.6102], ["Al", 0.5542, 0.6577, 0.5204], ["Al", 0.8585, 0.2899, 0.6627], ["O", 0.6655, 0.5816, 0.8763], ["Al", 0.7159, 0.6724, 0.9218], ["O", 0.6892, 0.8437, 0.9153], ["O", 0.7335, 0.8213, 0.7418], ["Al", 0.2853, 0.7987, 0.5247], ["Al", 0.09, 0.7384, 0.6005], ["Al", 0.8612, 0.6093, 0.6316], ["O", 0.0608, 0.3774, 0.7856], ["Sc", 0.9989, 0.4332, 0.5976], ["O", 0.0037, 0.7979, 0.5562], ["Al", 0.7957, 0.7911, 0.5445], ["O", 0.1848, 0.3046, 0.4952], ["N", 0.6987, 0.2836, 0.6807], ["Sc", 0.609, 0.9743, 0.5424], ["N", 0.0092, 0.1003, 0.7722], ["O", 0.9647, 0.6795, 0.733], ["Al", 0.0031, 0.6479, 0.8988], ["Al", 0.2713, 0.5995, 0.7271], ["O", 0.4005, 0.6206, 0.878], ["Al", 0.6325, 0.9476, 0.8778], ["O", 0.2244, 0.7168, 0.5732], ["O", 0.4704, 0.0743, 0.6635], ["Al", 0.3563, 0.9715, 0.9176], ["N", 0.7581, 0.6468, 0.7949], ["Al", 0.5269, 0.9626, 0.6275], ["O", 0.4796, 0.9107, 0.7358], ["O", 0.8792, 0.8546, 0.979], ["O", 0.1693, 0.7442, 0.4886], ["O", 0.8852, 0.1876, 0.6202], ["N", 0.6231, 0.5924, 0.4706], ["O", 0.009, 0.9933, 0.4926], ["Sc", 0.2363, 0.7435, 0.9309], ["O", 0.5906, 0.2075, 0.9508], ["Al", 0.8003, 0.5601, 0.8412], ["O", 0.9623, 0.9575, 0.8953], ["O", 0.3997, 0.3876, 0.9753], ["O", 0.8616, 0.401, 0.4588], ["Sc", 0.3082, 0.8567, 0.7586], ["O", 0.8653, 0.7279, 0.9015], ["O", 0.9569, 0.2948, 0.71], ["O", 0.8633, 0.2875, 0.9491], ["O", 0.1684, 0.4874, 0.5558], ["Sc", 0.0329, 0.9987, 0.8255], ["Sc", 0.7541, 0.2315, 0.8327], ["O", 0.2811, 0.0178, 0.7307], ["O", 0.3358, 0.326, 0.7954], ["Sc", 0.0198, 0.6555, 0.5111], ["Al", 0.4284, 0.0538, 0.7171], ["Sc", 0.86, 0.0045, 0.7484], ["N", 0.6524, 0.0539, 0.6032], ["N", 0.9341, 0.5016, 0.8741], ["Al", 0.2341, 0.788, 0.8411], ["Al", 0.8232, 0.043, 0.5977], ["N", 0.5914, 0.6397, 0.9639], ["O", 0.3651, 0.8672, 0.4733], ["O", 0.132, 0.1021, 0.8701], ["Al", 0.4914, 0.6567, 0.6577], ["O", 0.0123, 0.6095, 0.6145], ["Al", 0.81, 0.669, 0.732], ["Al", 0.0622, 0.174, 0.6091], ["O", 0.2884, 0.5813, 0.9531], ["O", 0.8449, 0.933, 0.6401], ["O", 0.7976, 0.9492, 0.5502], ["Sc", 0.5068, 0.3071, 0.5263], ["Al", 0.069, 0.4044, 0.5163], ["Al", 0.3179, 0.0542, 0.5643], ["O", 0.5934, 0.3577, 0.755], ["Sc", 0.5068, 0.1897, 0.8932], ["O", 0.4931, 0.0029, 0.8902], ["O", 0.7016, 0.1003, 0.8781], ["O", 0.1766, 0.3889, 0.8646], ["O", 0.6327, 0.7919, 0.5321], ["Al", 0.6209, 0.8981, 0.7125], ["Al", 0.055, 0.9482, 0.5419], ["Sc", 0.1239, 0.0929, 0.7215], ["O", 0.5033, 0.1611, 0.7475], ["Al", 0.0771, 0.0395, 0.9187], ["O", 0.3913, 0.4313, 0.5597], ["O", 0.2949, 0.8611, 0.8842], ["Al", 0.8467, 0.8872, 0.9243], ["Sc", 0.7575, 0.4807, 0.5099], ["Al", 0.1032, 0.3502, 0.6914], ["Al", 0.5258, 0.4821, 0.5954], ["Al", 0.7032, 0.4522, 0.6757], ["Sc", 0.3332, 0.4794, 0.8365], ["Al", 0.4812, 0.2809, 0.7832], ["O", 0.1655, 0.8871, 0.8051], ["O", 0.7892, 0.7166, 0.5951], ["O", 0.6152, 0.5365, 0.5515], ["O", 0.1935, 0.2605, 0.7253], ["O", 0.464, 0.3917, 0.8869], ["Al", 0.5997, 0.4203, 0.8563], ["Sc", 0.203, 0.2388, 0.8997], ["Al", 0.7448, 0.8079, 0.6397], ["O", 0.0033, 0.0237, 0.5882], ["Al", 0.0291, 0.3917, 0.8411], ["O", 0.1808, 0.4778, 0.71], ["Al", 0.0009, 0.9564, 0.6514], ["O", 0.7934, 0.5351, 0.9477], ["Sc", 0.515, 0.6914, 0.836], ["O", 0.2195, 0.1499, 0.5924], ["O", 0.4089, 0.634, 0.7035], ["O", 0.0731, 0.5179, 0.4751], ["Al", 0.7503, 0.8102, 0.7997], ["O", 0.5928, 0.5304, 0.6468], ["O", 0.8066, 0.6981, 0.6734], ["O", 0.396, 0.6725, 0.5261], ["O", 0.1366, 0.6929, 0.8715], ["O", 0.5605, 0.259, 0.8322], ["N", 0.8454, 0.4488, 0.6412], ["O", 0.5663, 0.3252, 0.5914], ["O", 0.5233, 0.5165, 0.8129], ["O", 0.5652, 0.0499, 0.4899], ["O", 0.9961, 0.9281, 0.7104], ["O", 0.0768, 0.0922, 0.66], ["N", 0.5842, 0.8241, 0.6571], ["Al", 0.7408, 0.1822, 0.9303], ["O", 0.0639, 0.6901, 0.9504], ["O", 0.3831, 0.1819, 0.5376], ["O", 0.9282, 0.2667, 0.8349], ["Al", 0.2115, 0.3854, 0.7625], ["O", 0.0501, 0.2891, 0.5595], ["O", 0.0924, 0.3251, 0.6374], ["Al", 0.8371, 0.4157, 0.9156], ["O", 0.2662, 0.5355, 0.7803], ["O", 0.0828, 0.1829, 0.946], ["Al", 0.0559, 0.7774, 0.7071], ["O", 0.7207, 0.5334, 0.7242], ["O", 0.1871, 0.9598, 0.9469], ["O", 0.3439, 0.1429, 0.9165], ["O", 0.6945, 0.0426, 0.7176], ["Al", 0.6616, 0.2085, 0.7314], ["O", 0.2191, 0.9432, 0.5421], ["O", 0.423, 0.3774, 0.4688], ["O", 0.6738, 0.3205, 0.4975], ["N", 0.381, 0.8588, 0.9657], ["O", 0.6271, 0.8506, 0.8327], ["Al", 0.9525, 0.2552, 0.7711], ["O", 0.0796, 0.8162, 0.6488]]}, "definitions": "The barrier for holes is the channel's valence edge less the insulator's, and that for electrons is the insulator's conduction edge less the channel's. By our own rule, the glass's valence edge passes over one filled level for every 20 anions, which in oxides usually puts it 0.2 to 0.7 eV under the highest, and with nitrogen can put it further. Its conduction edge passes over up to as many empty levels that are spread over fewer than ten atoms.", "run_times": ["r²SCAN and HSE06 on the channel's crystal in our DFT code (8 atoms): 49 s on 16 vCPUs (AMD EPYC).", "melt, quench and vibrations of the glass with PET-MAD, 6 runs (119 atoms): 2,479 to 2,746 s each on 4 vCPUs (AMD EPYC).", "r²SCAN relaxation of the glass in our DFT code, 6 runs (119 atoms): 122 to 340 s each on 16 vCPUs (AMD EPYC, Intel Xeon).", "levels of the glass in our DFT code, once with HSE06 and twice with dielectric-dependent PBE0, 6 runs (119 atoms): 233 to 469 s each on 16 vCPUs (AMD EPYC, Intel Xeon).", "melt and quench of the insulator on the channel with PET-MAD, 10 runs (245 atoms): 1,205 to 2,861 s each on 16 vCPUs (AMD EPYC).", "r²SCAN relaxation of the stack in our DFT code, 10 runs (245 atoms): 169 to 344 s each on 16 vCPUs (AMD EPYC, Intel Xeon)."]}